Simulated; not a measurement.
{"formula": "CsMgScF6", "space_group": "Imma", "property": "relaxed structure and formation energy", "method": {"name": "r²SCAN", "program": "dft", "known_error": "On oxides and halides in our tests, it missed measured formation enthalpies by 0.07 eV per atom and volumes by 1% on average. Its competing phases and elements may have used any of our builds. Put on one zero, their energies agreed within 0.13 meV per atom in nine of ten, but about one magnetic run in fifty ended in another state."}, "notes": ["A learned potential took the relaxation's first steps, and DFT finished it. No distortion of lower symmetry was looked for, except any that an order of spins or orbitals brings, so the crystal may be unstable against one.", "The hull is built from a list of measured and predicted phases of these elements, in the same method. Most of those were relaxed by a learned potential and then loosely by DFT, which in a few left the potential's cell as it was.", "In our tests the cohesive energies of 22 transition metals missed by 0.4 eV per atom on average, and a compound carries its elements' errors in proportion.", "A label such as F1 counts that element's sites, in the structure's order.", "The formation energy is relative to bcc Cs, hcp Mg, hcp Sc (ferromagnetic in r²SCAN, unlike the real metal; the moments lower that metal by about 40 meV per Sc atom) and F₂ molecules.", "Our list of phases has no other structure of this formula, so none was compared.", "The gap of a halide in r²SCAN is typically 25 to 35% too narrow, by our tests."], "values": {"formation_energy_eV_per_atom": -3.891, "energy_above_hull_meV_per_atom": 0, "cohesive_energy_eV_per_atom": 5.19, "band_gap_eV": 6.87, "gap_is_direct": true, "least_direct_gap_eV": 6.87, "density_g_per_cm3": 3.57, "volume_Å3_per_atom": 16.35, "magnetic_order": "none", "dimensions_of_bonding": 3, "is_polar": false, "nearest_neighbours_Å": {"Mg–F": 1.94, "Sc–F": 1.99, "Cs–F": 3.07}, "neighbours": {"Cs": "12 F at 3.07 to 3.69 Å [2 more F at 3.92 Å]", "Mg": "6 F (2 at 1.94 and 4 at 2.00 Å) [MgF₆ octahedron]", "Sc": "6 F (4 at 1.99 and 2 at 2.05 Å) [ScF₆ octahedron, angles 87 to 93°]", "F1": "2 Mg at 1.94 Å (143° apart) and 1 Cs at 3.07 Å", "F2": "2 Sc at 2.05 Å (136° apart) and 3 Cs (1 at 3.45 and 2 at 3.69 Å)", "F3": "1 Sc at 1.99 Å, 1 Mg at 2.00 Å and 2 Cs at 3.26 and 3.53 Å"}, "shortest_distances_of_other_pairs_Å": {"Mg–Mg": 3.68, "Mg–Sc": 3.73, "Sc–Sc": 3.79}, "lowest_mixture_of_other_formulas": [{"formula": "CsScF4", "space_group": "Pmmn", "share_of_atoms": 0.667, "formation_energy_eV_per_atom": -3.9, "structure_is_by_analogy": true}, {"formula": "MgF2", "space_group": "P4_2/mnm", "share_of_atoms": 0.333, "formation_energy_eV_per_atom": -3.835, "structure_is_from": "the Materials Project"}], "energy_above_that_mixture_meV_per_atom": -13}, "structure": {"cell": {"a": 7.356, "b": 7.588, "c": 10.542}, "sites": [["Cs", "4e", 0, 0.25, 0.5997], ["Mg", "4c", 0.25, 0.25, 0.25], ["Sc", "4a", 0, 0, 0], ["F", "4e", 0, 0.25, 0.3087], ["F", "4e", 0, 0.25, 0.9268], ["F", "16j", 0.1971, 0.0629, 0.1218]], "relaxed_in": "r²SCAN", "before_relaxation": {"source": "a calculated one from the Alexandria database", "space_group": "Imma", "cell": {"a": 7.454, "b": 7.699, "c": 10.692}, "sites": [["Cs", "4e", 0, 0.25, 0.6014], ["Mg", "4c", 0.25, 0.25, 0.25], ["Sc", "4a", 0, 0, 0], ["F", "4e", 0, 0.25, 0.3105], ["F", "4e", 0, 0.25, 0.9282], ["F", "16j", 0.1957, 0.062, 0.1221]]}}, "notes_on_the_results": {"notes": ["Through its 6 F, Mg shares corners with 2 Mg (Mg–F–Mg 143°) and 4 Sc. Through its 6 F, Sc shares corners with 4 Mg and 2 Sc (Sc–F–Sc 136°). That count leaves out Cs.", "No moments survive from a start with parallel spins.", "The band gap is direct, at the zone-boundary point k = (0, 0, 1). Here k is in the reciprocal axes of the conventional cell."]}, "run_times": {"relaxation_and_ground_state": ["The learned potential PET-MAD, first guess at the structure, which DFT may not use (18 atoms): 13 s on 4 vCPUs (AMD EPYC).", "r²SCAN single point, 2 runs (18 atoms): 17 s (3×3×3 k-mesh, spin-polarised) and 22 s (5×5×5 k-mesh) on 4 vCPUs (Intel Xeon).", "r²SCAN relaxation (18 atoms, 3×3×3 k-mesh, 6 steps): 18 s on 4 vCPUs (Intel Xeon).", "r²SCAN single point with band energies (18 atoms, 3×3×3 k-mesh, bands at 56 k-points): 14 s on 16 vCPUs (Intel Xeon).", "r²SCAN single point with band energies (18 atoms, 3×3×3 k-mesh, bands at 10 k-points): 6 s on 4 vCPUs (AMD EPYC).", "Together these used 8.8 vCPU-minutes."]}}